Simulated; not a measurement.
{"formula": "Co3Mn(PO4)4", "space_group": "Pm", "property": "relaxed structure and formation energy", "method": {"name": "r²SCAN+U (U = 2.3 eV on Co and 1.7 eV on Mn)", "program": "dft", "known_error": "On oxides and halides with a U in our tests, it missed measured formation enthalpies by 0.03 eV per atom and volumes by 1% on average. Its competing phases and elements may have used any of our builds. Put on one zero, their energies agreed within 0.13 meV per atom in nine of ten, but about one magnetic run in fifty ended in another state."}, "notes": ["A learned potential took the relaxation's first steps, and DFT finished it. No distortion of lower symmetry was looked for, except any that an order of spins or orbitals brings, so the crystal may be unstable against one.", "The hull is built from a list of measured and predicted phases of these elements, in the same method. Most of those were relaxed by a learned potential and then loosely by DFT, which in a few left the potential's cell as it was.", "The energies of the metals with a U, and of O₂, F₂ and Cl₂, each have a shift that is fitted to measured formation enthalpies.", "A label such as Co1 counts that element's sites, in the structure's order.", "The formation energy is relative to Co's fitted energy, Mn's fitted energy, black P (measured enthalpies usually start from red P or else from white P, which lies higher) and O₂'s fitted energy.", "Its gap is called direct or indirect in the zone of the magnetic cell, which is twice as large as the crystal's primitive cell and folds its bands.", "In our tests on oxides, the gap in r²SCAN with a U missed measured ones by 0.5 eV on average, and was about as often too wide as too narrow.", "r²SCAN+U can choose the wrong magnetic order, or give one to a crystal that really has none."], "caution": "Some of these results are doubtful; see the notes after them.", "structure": {"cell": {"a": 4.781, "b": 5.83, "c": 9.62, "beta": 90.06}, "sites": [["Co", "1a", 0, 0, 0], ["Co", "1a", 0.3885, 0, 0.5059], ["Co", "1b", 0.4974, 0.5, 0.9604], ["Mn", "1b", 0.8703, 0.5, 0.4511], ["P", "1a", 0.5622, 0, 0.8241], ["P", "1a", 0.8401, 0, 0.3217], ["P", "1b", 0.0602, 0.5, 0.138], ["P", "1b", 0.3352, 0.5, 0.6366], ["O", "1a", 0.1528, 0, 0.3502], ["O", "1a", 0.2482, 0, 0.8524], ["O", "1a", 0.6062, 0, 0.6668], ["O", "1a", 0.7926, 0, 0.1649], ["O", "1b", 0.1065, 0.5, 0.2953], ["O", "1b", 0.2958, 0.5, 0.7947], ["O", "1b", 0.651, 0.5, 0.6102], ["O", "1b", 0.7461, 0.5, 0.1099], ["O", "2c", 0.2122, 0.2939, 0.0686], ["O", "2c", 0.1862, 0.2925, 0.5686], ["O", "2c", 0.713, 0.2065, 0.8933], ["O", "2c", 0.6871, 0.2053, 0.3918]], "relaxed_in": "r²SCAN+U (U = 2.3 eV on Co and 1.7 eV on Mn)", "before_relaxation": {"source": "a calculated one from the Materials Project", "space_group": "Pm", "cell": {"a": 4.838, "b": 5.941, "c": 9.768, "beta": 90.05}, "sites": [["Co", "1a", 0, 0, 0], ["Co", "1a", 0.397, 0, 0.5151], ["Co", "1b", 0.5004, 0.5, 0.9581], ["Mn", "1b", 0.9014, 0.5, 0.4457], ["P", "1a", 0.5588, 0, 0.8259], ["P", "1a", 0.878, 0, 0.3286], ["P", "1b", 0.0591, 0.5, 0.1304], ["P", "1b", 0.3856, 0.5, 0.6321], ["O", "1a", 0.1925, 0, 0.3489], ["O", "1a", 0.2439, 0, 0.8494], ["O", "1a", 0.6237, 0, 0.6719], ["O", "1a", 0.8242, 0, 0.1726], ["O", "1b", 0.1202, 0.5, 0.2848], ["O", "1b", 0.3217, 0.5, 0.7862], ["O", "1b", 0.6993, 0.5, 0.6124], ["O", "1b", 0.7435, 0.5, 0.1079], ["O", "2c", 0.2071, 0.2971, 0.0595], ["O", "2c", 0.2387, 0.2964, 0.5586], ["O", "2c", 0.7077, 0.203, 0.8973], ["O", "2c", 0.7276, 0.2021, 0.3988]]}}, "values": {"formation_energy_eV_per_atom": -2.006, "energy_above_hull_meV_per_atom": 45, "band_gap_eV": 0.8, "gap_is_direct": false, "least_direct_gap_eV": 0.97, "density_g_per_cm3": 3.79, "volume_Å3_per_atom": 11.17, "magnetic_order": "antiferromagnetic", "kind_of_order_is_decided_in_this_method": false, "net_moment_μB_per_formula_unit": 0.0, "dimensions_of_bonding": 3, "is_polar": true, "nearest_neighbours_Å": {"P–O": 1.52, "Co–O": 1.85, "Mn–O": 1.86}, "neighbours": {"Co1 and Co2": "6 O at 1.85 to 2.16 Å [CoO₆ octahedron, uneven bonds, angles 67 to 112°]", "Co3": "6 O (1 at 1.86, 1 at 1.87 and 4 at 2.10 Å, the nearest two 172° apart) [CoO₆ octahedron, uneven bonds, angles 70 to 109°]", "Mn": "6 O at 1.86 to 2.24 Å [MnO₆ octahedron, uneven bonds, angles 65 to 117°]", "P1, P2, P3 and P4": "4 O at 1.52 to 1.56 Å", "O1, O2, O3, O4, O6 and O8": "1 P at 1.52 to 1.53 Å and 1 Co at 1.85 to 1.87 Å (P–O–Co 137 to 142°)", "O5 and O7": "1 P at 1.53 Å and 1 Mn at 1.86 to 1.88 Å (P–O–Mn 134 to 135°)", "O9 and O11": "1 P at 1.55 Å and 2 Co at 2.09 to 2.10 Å", "O10 and O12": "1 P at 1.55 to 1.56 Å, 1 Co at 2.05 to 2.16 Å and 1 Mn at 2.01 to 2.24 Å"}, "shortest_distances_of_other_pairs_Å": {"Co–Mn": 3.75, "Co–Co": 3.78}, "lowest_mixture_of_other_formulas": [{"formula": "Co2P2O7", "space_group": "P2_1/c", "share_of_atoms": 0.688, "formation_energy_eV_per_atom": -2.133, "structure_is_from": "the Materials Project"}, {"formula": "MnPO4", "space_group": "P2_1/c", "share_of_atoms": 0.25, "formation_energy_eV_per_atom": -2.34, "structure_is_by_analogy": true}, {"formula": "O2", "share_of_atoms": 0.062}], "energy_above_that_mixture_meV_per_atom": 45}, "notes_on_the_results": {"notes": ["Through their 6 O, Co1 and Co3 each share an edge with 1 P, and corners with 4 Co (Co–O–Co 129 to 130°) and 4 P. Through its 6 O, Co2 shares an edge with 1 P, and corners with 4 Mn and 4 P. Through its 6 O, Mn shares an edge with 1 P, and corners with 4 Co and 4 P. Through its 4 O, each P shares edges with 0 to 1 Co and 0 to 1 Mn, and corners with 2 to 4 Co and 0 to 2 Mn.", "No other structure of this formula was found to lie lower.", "Occupations of the d shells' natural orbitals, out of 1 for each spin, with U = 2.3 eV on Co and 1.7 eV on Mn: Co1, majority 1.00 × 3, 0.99 × 2 and minority 1.00, 0.31, 0.19, 0.18, 0.17; Co2, majority 1.00 × 3, 0.99 × 2 and minority 1.00, 0.32, 0.26, 0.15, 0.13; Co3, majority 1.00 × 3, 0.99 × 2 and minority 1.00, 0.31, 0.20, 0.18, 0.17; Mn, majority 0.99 × 3, 0.98, 0.42 and minority 0.23, 0.13, 0.09, 0.07, 0.06.", "The electrons with a U may settle in several states, and this is the lowest that a search found in this cell."]}, "run_times": {"relaxation_and_ground_state": ["The learned potential PET-OMat, first guess at the structure, which DFT may not use (24 atoms): 13 s on 4 vCPUs (AMD EPYC).", "r²SCAN+U single point, 3 runs (24 atoms, 36 k-points, spin-polarised): 25 to 39 s each on 4 vCPUs (AMD EPYC), summing to 97 s.", "r²SCAN+U single point, 45 runs (spin-polarised): from 14 s (24 atoms, 48 k-points, light settings) to 57 s (48 atoms, 84 k-points) on 16 vCPUs (AMD EPYC), summing to 19 min.", "r²SCAN+U search for the lowest filling of the orbitals (24 atoms, 12 k-points, spin-polarised, light settings): 2.0 min on 4 vCPUs (AMD EPYC).", "r²SCAN+U search for the lowest filling of the orbitals (48 atoms, 9 k-points, spin-polarised, light settings): 50 s on 16 vCPUs (AMD EPYC).", "r²SCAN+U relaxation, 5 runs (spin-polarised): from 29 s (24 atoms, 36 k-points, 6 steps) to 59 s (24 atoms, 72 k-points, 7 steps) on 16 vCPUs (AMD EPYC), summing to 3.6 min.", "r²SCAN+U single point with band energies, 3 runs (48 atoms, 84 k-points, spin-polarised): from 70 s (bands at 20 k-points) to 2.5 min (bands at 85 k-points) on 16 vCPUs (AMD EPYC), summing to 5.1 min.", "Together these used 7.8 vCPU-hours."]}}